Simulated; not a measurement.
{"formula": "VRh2Pd", "space_group": "P4/mmm", "property": "magnetic ground state among collinear orders", "method": {"name": "r²SCAN", "program": "dft", "known_error": "On metals of V to Ni other than oxides and halides in our tests, it told rightly whether a magnet has a net moment or is an antiferromagnet in 82 of 96, made strong magnets' net moments 14% too large on average, and gave moments to 13 of 22 that have no magnetic order. Its competing phases and elements may have used any of our builds. Put on one zero, their energies agreed within 0.13 meV per atom in nine of ten, but about one magnetic run in fifty ended in another state."}, "notes": ["The moments are spins alone, and a site's is that within a sphere whose radius is about 0.4 of its atom's shortest bond.", "Plain r²SCAN's moments in the antiferromagnetic metals that we tested were about right where the measured ones are large, but 1 to 2 μB too high where those are about 2 μB or less. Plain r²SCAN also gives moments, small or large, to many metals that have no magnetic order."], "caution": "Some of these results are doubtful; see the notes after them.", "structure": {"cell": {"a": 3.849, "c": 3.716}, "sites": [["V", "1a", 0, 0, 0], ["Rh", "2e", 0, 0.5, 0.5], ["Pd", "1c", 0.5, 0.5, 0]], "relaxed_in": "r²SCAN", "starting_structure": "a calculated one from the Alexandria database"}, "values": {"magnetic_order": "antiferromagnetic", "kind_of_order_is_decided_in_this_method": true, "net_moment_μB_per_formula_unit": 0.0, "site_moments_μB": {"V": [0.88, -0.88]}, "list_of_orders": [{"order": "the ground state's order (spins opposed in all of the V–V pairs at 3.72 Å and all at 3.85 Å)", "energy_meV_per_magnetic_atom": -5.7}, {"order": "Rh opposed to V (spins opposed in all of the Rh–V pairs at 2.68 Å, none of the V–V pairs at 3.72 Å and none at 3.85 Å) (0.3 μB on Rh)", "energy_meV_per_magnetic_atom": 0}, {"order": "spins opposed in none of the V–V pairs at 3.72 Å and half at 3.85 Å (0.3 μB on V)", "energy_meV_per_magnetic_atom": 9.1}]}, "ground_state": {"method": "r²SCAN", "program": "dft", "energy_above_hull_meV_per_atom": 76}, "notes_on_the_results": {"notes": ["By their coarse meshes of k-points, the list's energies can be several meV off.", "Spins are opposed in all of the V–V pairs at 3.72 Å and in all at 3.85 Å. The spins form alternating (111) layers, 2.2 Å apart.", "This is the lowest state found from ten collinear starts. The list's distances and energies, per V, are from rougher runs with fewer k-points, on the structure relaxed from parallel spins. With the two compared states relaxed and with the full k-points, this state lies 8.0 meV per V below the state that parallel spins led to. Some spins of a parallel start turned over by themselves, so there is no relaxed parallel state to compare with. The list leaves out the state without moments, which lies at +9.2."]}}